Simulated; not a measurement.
{"formula": "CsW3Cl9", "space_group": "P-3", "property": "electric field gradients and quadrupole couplings", "method": {"name": "r²SCAN+U+rVV10 (U = 3 eV on W)", "program": "dft", "known_error": "In our tests on 74 crystals, none a known magnet or with a U, 83 quadrupole couplings lay typically 10% from the measured ones, but small ones can be far off, and in four salts with nearly degenerate d orbitals Fe's Mössbauer splittings were mostly 1.6 to 3 times too large."}, "notes": ["The gradients are for atoms at rest. Vzz is the tensor's principal value of largest size. A coupling is the size of eQVzz/h, for the isotope's tabulated quadrupole moment Q (Stone, IAEA, INDC(NDS)-0833, 2021). A site's number counts its element's sites in the structure's order.", "Spin–orbit coupling is left out, which can move the gradients at and beside W. In our tests it moved some heavy elements' by next to nothing, and Bi's in Bi₂Se₃ by over half.", "We haven't compared a gradient at W with measurement, so the known error doesn't cover it.", "The remaining notes are on the crystal's structure and ground state.", "The magnetic orders were compared without spin–orbit coupling, which is strong on W, and can change which is lowest.", "r²SCAN+U+rVV10 can choose the wrong magnetic order, or give one to a crystal that really has none."], "caution": "The crystal's structure or ground state is in some doubt; see the notes after the results.", "values": {"sites": {"Cs": {"Vzz_1e21_V_per_m2": 2.42, "asymmetry": 0.2, "isotope": "133Cs", "quadrupole_coupling_size_MHz": 0.2, "highest_NQR_line_MHz": 0.043}, "W": {"Vzz_1e21_V_per_m2": 11.7, "asymmetry": 0.79}, "Cl1": {"Vzz_1e21_V_per_m2": -14.1, "asymmetry": 0.28, "isotope": "35Cl", "quadrupole_coupling_size_MHz": 27.8, "highest_NQR_line_MHz": 14.1}, "Cl2": {"Vzz_1e21_V_per_m2": 16.1, "asymmetry": 0.25, "Vzz_axis": "towards a neighbouring W", "isotope": "35Cl", "quadrupole_coupling_size_MHz": 31.8, "highest_NQR_line_MHz": 16.1}, "Cl3": {"Vzz_1e21_V_per_m2": -14.0, "asymmetry": 0.29, "isotope": "35Cl", "quadrupole_coupling_size_MHz": 27.6, "highest_NQR_line_MHz": 14.0}}}, "structure": {"cell": {"a": 9.34, "c": 8.594}, "sites": [["Cs", "2d", "1/3", "2/3", 0.1214], ["W", "6g", 0.0375, 0.2086, 0.6468], ["Cl", "6g", 0.0407, 0.2287, 0.1749], ["Cl", "6g", 0.0767, 0.4359, 0.8091], ["Cl", "6g", 0.1472, 0.7283, 0.4999]], "relaxed_in": "r²SCAN+U+rVV10 (U = 3 eV on W)", "starting_structure": "a calculated one from the Materials Project"}, "ground_state": {"method": "r²SCAN+U+rVV10", "program": "dft", "energy_above_hull_meV_per_atom": 134, "magnetic_order": "ferrimagnetic"}, "notes_on_the_results": {"notes": ["By Löwdin's projections, Cl1's p orbital along the axis of Vzz holds 1.92 electrons, and the two across it 1.69 each on average; Cl2's p orbital along the axis of Vzz holds 1.63 electrons, and the two across it 1.90 each on average; Cl3's p orbital along the axis of Vzz holds 1.92 electrons, and the two across it 1.69 each on average. These counts move charge from anions to cations, so they compare only between sites with like neighbours, and to about 0.03 electron. In our tests such counts followed large changes of a gradient, but not always those of about 10%.", "The gradients are those of the magnetic state, whose order, uneven filling of the orbitals or slight distortion can give a site a gradient or an asymmetry that the structure's symmetry forbids. Where it makes a site's atoms differ, the largest is given. Vzz runs from −14.1 to −13.5 at Cl1, from −14.0 to −13.4 at Cl3 and from +5.7 to +11.7 at W. An NQR line leaves out the hyperfine field of that order, which would split it.", "The remaining notes are on the crystal's structure and ground state.", "The lowest calculated mixture of competing phases rests on the fitted energy of W, with which that metal's compounds are usually off by 0.1 eV for each of its atoms, and seldom by over 0.3. Alloys and other metal-rich compounds of W are left out in r²SCAN+U+rVV10, and one of them might lower the mixture.", "Its opposed W moments are equal, as in an antiferromagnet, and it counts as ferrimagnetic only because the cell that was calculated lacks the symmetry that relates their sites in the structure that is given.", "In its magnetic order, a distortion shifts atoms by up to 0.08 Å, which is averaged out in the structure that is given.", "The electrons with a U may settle in several states, and this is the lowest that a search found in this cell.", "The gap in r²SCAN+U+rVV10 may be too narrow, but a U on Mo or W can also open a gap in a crystal that is really a metal.", "A U works against bonds between atoms of Mo or W, and favours moments in their place: in our tests with r²SCAN, it removed the pairs of MoO₂'s measured structure, and took the real La₂Mo₂O₇ from 9 to 67 meV per atom above the hull. Here such atoms have moments and lie near enough to bond, so those moments, the structure and any gap may be false, and the crystal may seem more stable than it is."]}, "run_times": {"this_property": ["r²SCAN+U+rVV10 single point with electric field gradients (26 atoms, 64 k-points, spin-polarised): 2.2 min on 16 vCPUs (AMD EPYC).", "r²SCAN+U+rVV10 single point (26 atoms, 64 k-points, spin-polarised): 3.7 min on 16 vCPUs (AMD EPYC).", "Together these used 94 vCPU-minutes."]}}